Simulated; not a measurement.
{"formula": "CaLa6Mg", "space_group": "C2/m", "property": "electric field gradients and quadrupole couplings", "method": {"name": "r²SCAN", "program": "dft", "known_error": "These runs use the DFT code's usual PAW data, as the ground state did."}, "notes": ["The gradients are for atoms at rest. Vzz is the tensor's principal value of largest size. A coupling is the size of eQVzz/h, for the isotope's tabulated quadrupole moment Q (Stone, IAEA, INDC(NDS)-0833, 2021). A site's number counts its element's sites in the structure's order.", "The gradients are those of the magnetic state, whose order, uneven filling of the orbitals or slight distortion can give a site a gradient or an asymmetry that the structure's symmetry forbids. Where it makes a site's atoms differ, the largest is given. An NQR line leaves out the hyperfine field of that order, which would split it."], "caution": "Some of these results are doubtful; see the notes after them.", "values": {"sites": {"Ca": {"Vzz_1e21_V_per_m2": 0.41, "asymmetry": 0.44, "isotope": "43Ca", "quadrupole_coupling_size_MHz": 0.401, "highest_NQR_line_MHz": 0.084}, "La1": {"Vzz_1e21_V_per_m2": -3.37, "asymmetry": 0.53, "Vzz_axis": "at 22° to its shortest bond (to Mg)", "isotope": "139La", "quadrupole_coupling_size_MHz": 16.8, "highest_NQR_line_MHz": 3.49}, "La2": {"Vzz_1e21_V_per_m2": -5.23, "asymmetry": 0.45, "Vzz_axis": "at 87° to its shortest bond (to La)", "isotope": "139La", "quadrupole_coupling_size_MHz": 26.0, "highest_NQR_line_MHz": 5.46}, "La3": {"Vzz_1e21_V_per_m2": 7.67, "asymmetry": 0.2, "Vzz_axis": "at 89° to its shortest bond (to Mg)", "isotope": "139La", "quadrupole_coupling_size_MHz": 38.2, "highest_NQR_line_MHz": 8.15}, "Mg": {"Vzz_1e21_V_per_m2": -0.15, "asymmetry": 0.77, "isotope": "25Mg", "quadrupole_coupling_size_MHz": 0.734, "highest_NQR_line_MHz": 0.202}}}, "structure": {"cell": {"a": 11.85, "b": 5.222, "c": 10.484, "beta": 116}, "sites": [["Ca", "2a", 0, 0, 0], ["La", "4i", 0.2471, 0, 0.8638], ["La", "4i", 0.2497, 0, 0.3835], ["La", "4i", 0.4935, 0, 0.2577], ["Mg", "2c", 0, 0, 0.5]], "relaxed_in": "r²SCAN", "starting_structure": "a calculated one from the Alexandria database"}, "ground_state": {"method": "r²SCAN", "program": "dft", "energy_above_hull_meV_per_atom": null, "magnetic_order": "antiferromagnetic"}, "notes_on_the_results": {"notes": ["At Ca and Mg, a coarser mesh of k-points may change the gradient by up to a quarter, or by 0.04 × 10²¹ V/m² where it is small.", "The remaining notes are on the crystal's structure and ground state.", "DFT often gives a metal weak moments that the real one lacks, so this one's may not be real.", "In its magnetic order, a distortion shifts atoms by up to 0.01 Å, which is averaged out in the structure that is given.", "We don't give the energy above the hull, which is in doubt."]}, "run_times": {"this_property": ["r²SCAN single point with electric field gradients (16 atoms, 360 k-points, spin-polarised): 17 min on 16 vCPUs (Intel Xeon).", "r²SCAN single point with electric field gradients on a coarser k-mesh as a check (16 atoms, 160 k-points, spin-polarised): 4.2 min on 16 vCPUs (Intel Xeon).", "Together these used 5.6 vCPU-hours."]}}